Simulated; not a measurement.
{"formula": "PtCu3", "space_group": "Pm-3m", "property": "relaxed structure and ground state", "method": {"name": "OFR2", "program": "VASP 6.6.1", "in_general": "The crystal is relaxed with density functional theory in VASP, a plane-wave PAW code, using OFR2, a meta-GGA functional that takes the density's Laplacian in place of the orbitals' kinetic energy, with spin. DFT starts from a learned potential's guess (PET-MAD or PET-OMat) where that lies near the starting structure, and from the starting structure too where the guess goes far. A few collinear magnetic orders are tried wherever a moment survives, and the relaxation keeps the starting symmetry unless such an order lowers it. All this is at 0 K, for perfectly ordered crystals, without zero-point energy, spin–orbit coupling, a Hubbard U or long-range dispersion forces. VASP gives the energies, forces and stresses, and our own optimiser moves the atoms and the cell, with the stress corrected for the finite cutoff. In our tests 14 of 17 magnets with up to four atoms gave a result, for 4 to 38 core-hours each, and most larger ones hadn't after three hours on 16 CPUs. Its stress missed its energy's slope by enough to move the volumes of elemental H, Mn and Fe by 4 to 5%, and its forces on Zr were noisy by up to 0.08 eV/Å. Two elements that it doesn't take here converged in it to energies that seem too low by over 0.1 eV per atom, and a compound could do the same.", "caveats": ["In our tests this functional took one or more elements, which it isn't run on, to energies that seem too low by over 0.1 eV per atom. A compound could do the same."]}, "structure": {"cell": {"a": 3.666}, "sites": [["Pt", "1a", 0, 0, 0], ["Cu", "3c", 0, 0.5, 0.5]], "relaxed_in": "OFR2", "starting_structure": "a calculated one from the Materials Project", "before_relaxation": {"space_group": "Pm-3m", "cell": {"a": 3.683}, "sites": [["Pt", "1a", 0, 0, 0], ["Cu", "3c", 0, 0.5, 0.5]]}}, "values": {"volume_Å3_per_atom": 12.31, "density_g_per_cm3": 13.0, "formation_energy_eV_per_atom": -0.146, "band_gap_eV": 0.0, "magnetic_order": "none"}, "notes_on_the_results": {"notes": ["Relaxed PtCu₃: space group Pm-3m, 4 atoms in the primitive cell, 12.31 Å³ per atom, 13.00 g/cm³", "Neighbours: Pt has 12 Cu at 2.59 Å [cuboctahedron]. Cu has 4 Pt at 2.59 Å and 8 Cu at 2.59 Å [cuboctahedron]. The shortest Pt–Pt distance is 3.67 Å.", "Formation energy: −0.146 eV per atom, from fcc Pt (space group Fm-3m) and fcc Cu (space group Fm-3m).", "Magnetism: no moments. No lower state came from starting with parallel spins.", "Band gap (OFR2): none, so it is a metal. The density of states at the Fermi level, averaged over about 0.1 eV, is 0.42 per eV per atom."]}, "run_times": {"this_calculation": ["VASP, OFR2 single point, 3 runs (4 atoms, light settings): from 43 s (5×5×5 k-mesh, spin-polarised) to 63 s (500 k-points, spin-polarised) on 4 vCPUs (AMD EPYC), summing to 2.5 min.", "The learned potential PET-OMat, finite-difference Hessian to precondition DFT's relaxation, 2 runs (4 atoms): 8 to 12 s each on 4 vCPUs (AMD EPYC).", "VASP, OFR2 relaxation (4 atoms, 500 k-points, 3 steps): 99 s on 4 vCPUs (AMD EPYC).", "VASP, OFR2 relaxation (4 atoms, 2,916 k-points, 3 steps): 4.2 min on 16 vCPUs (AMD EPYC).", "VASP, OFR2 single point with band energies (4 atoms, 864 k-points, bands at 91 k-points): 84 s on 4 vCPUs (AMD EPYC).", "Together these used 90 vCPU-minutes."]}}